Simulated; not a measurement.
{"fragment": "Ni(PF3)4", "formula": "NiP4F12", "covered_by": "CH3*, 4 in the cell, or 2.4 a nm²", "face": "NiAl(110)", "about": "Part of a network of reactions for the thermal atomic layer deposition of NiAl on itself. The slab was cut from the crystal at rev-vdW-DF2's lattice (a = 2.881 Å), and is 6.2 Å thick, with its lowest 50% of atoms held and Al and Ni outermost. In rev-vdW-DF2 it had the lowest surface energy of 8 endings of 5 low-index faces that aren't polar, each in its smallest cell, at chemical potentials midway between those of the film's equilibria with its two neighbouring solids. In rev-vdW-DF2's tests of this slab with Cl, CO and an adatom, a finer k-mesh than the energies' moved an energy of adsorption by up to 0.02 eV (1.2%), a wider cell (where the site was the same) by 0.01 eV (1.1%), and more held layers by 0.04 eV (2.9%), where the percentages are of those energies' mean size.", "method": "Plane-wave PAW DFT in our DFT code. rev-vdW-DF2 made the structures and vibrations, from starts that learned potentials proposed, and r²SCAN+rVV10, optB88-vdW and RPBE are single points on those structures. optB88-vdW is close kin to rev-vdW-DF2, so their agreement shows little. RPBE has no dispersion, so it binds large fragments too weakly, to the slab and to each other. A star marks what is adsorbed. Energies are electronic, with no zero-point energy unless they say so. PET-MAD ran with D3 dispersion. The slab is Al56Ni56, with its lowest 56 atoms held, in a cell of 1.64 nm² by 27.5 Å, with a dipole correction. Its k-mesh is 2×2 shifted for structures and 3×3 for energies, which are extrapolated from a Gaussian smearing of 0.2 eV. Each energy had a search for lower electronic states. rev-vdW-DF2's also tested for a magnet, and the other methods have spin only where it found one. In a bond or a structure the slab's atoms are marked (s) and the layer's (l), and z is from the slab's highest atom under the layer alone. Atoms count as bonded within 1.22 times the sum of their covalent radii plus 0.1 Å, and hollows of different stacking aren't told apart. Wavenumbers are with the slab held still, so by the reduced mass the stretch of a bond to one of its atoms is too low, by up to about half where that atom is much the lighter. The layer is held still too, so the stretch of a heavy atom's bond to one of its light atoms can be several times too low. The layer's copies are spectators, and whatever the equation names is added to them. Every structure has that same count, which stay whole on the slab but are arranged anew, and its energy is taken against the layer alone, as its own search arranged it, which needn't be the lowest way. What is added can squeeze the spectators into the rest of a small cell, which can cost more than on a wide face at this coverage. Only a metal atom that is added, bare or in a complex, may bond to spectators, and not if one of its ligands is their like. Any other bond to one counts as another species, and so as another step. Whether such a layer would form, or last at a process's temperature, isn't tested here.", "the_layer_alone_in_rev-vdW-DF2": {"copies_by_their_bonds": {"C to 1 Al": 2, "C to 1 Al and 1 Ni": 2}}, "known_errors": ["Against 9 binding energies of H, O and small molecules on Ru, Rh and Ir, derived from measurements, the mean absolute error was 0.33 eV (29% of the mean size) in rev-vdW-DF2, 0.49 (43%) in r²SCAN+rVV10, 0.33 (29%) in optB88-vdW and 0.29 (25%) in RPBE. In rev-vdW-DF2, all of them were too strong. RPBE's error is mostly that of NH₃ and two alkanes, which it binds too weakly or not at all. In rev-vdW-DF2, 7 differences between them of over 0.2 eV (0.61 on average) were 25% off, and 100% had the right sign. So rev-vdW-DF2 missed our pass mark (0.2 eV and 25%, with differences under 50% off and 85% right in sign). Trends between faces are barely tested. No measured case had a halogen, a precursor or a large ligand, or was on Mo or a compound.", "In all 26 whole reactions that were checked against tabulated enthalpies (of metal halides, carbonyls and RuO₄), all four methods put the way from the gaseous precursor to the film too far uphill, by a mean 1.6 to 1.9 eV a molecule (47% to 57% of the mean size). Their spread doesn't show this error, and how it's shared among the steps is unknown.", "That check is of clean faces. Among spectators only two values were checked, water's binding among O on Ru and CO's barrier to burning among O on Rh (with 0.44 of a layer, against the measured 0.5), and the mean absolute error was 0.18 eV (20% of the mean size) in rev-vdW-DF2, 0.33 (37%) in r²SCAN+rVV10, 0.18 (21%) in optB88-vdW and 0.27 (30%) in RPBE. These are too few for a pass.", "A lower arrangement may exist. A fragment that is no step's reactant has seldom had such a start.", "Of 161 random states and tops on covered faces, a search twice as long from another seed found one lower by over 0.1 eV for 29 (18%), by 1.12 eV at most, and only a higher one for 25. It found one for 1 of the 2 that had none.", "In 14 random cases with no spin in the narrower cells, VASP's r²SCAN+rVV10 gave the saddles' heights over their two ends within 0.008 eV of this program's on average (1.0% of their mean size), and 0.04 eV at worst."], "search": "The learned potential PET-MAD relaxed 56 starts, and then 32 changes to the lowest. The starts brought the free molecule down onto the layer or into a hole in it, or took its poses from the clean face, so a lower form may lie behind a barrier. Another learned potential relaxed the lowest again. DFT relaxed 5 of the proposed structures.", "reaction": "Ni(PF3)4(g) → Ni(PF3)4*", "its_energy_eV": {"covered": {"rev-vdW-DF2": -0.5, "r²SCAN+rVV10": -0.64, "optB88-vdW": -0.67, "RPBE": 0.24, "range": "0.91 eV, 178% of their mean size (0.17 eV without RPBE)", "signs": "differ, but only by RPBE's"}, "clean": {"rev-vdW-DF2": -0.45, "r²SCAN+rVV10": -0.52, "optB88-vdW": -0.63, "RPBE": 0.18}}, "rise_from_the_clean_face_eV": {"rev-vdW-DF2": -0.05, "r²SCAN+rVV10": -0.13, "optB88-vdW": -0.04, "RPBE": 0.06, "range": "0.19 eV, of values near zero (0.09 eV without RPBE)", "signs": "differ, but only by RPBE's"}, "in_rev-vdW-DF2": {"bonded": "it lies clear of the slab", "bonded_on_the_clean_face": "no bond to the slab", "bonds_to_the_slab_Å": "none, and the nearest contact is 3.41 Å", "own_bonds_Å": {"Ni1–P3": 2.09, "F2–P3": 1.58, "P3–F4": 1.58, "P3–F5": 1.58, "Ni1–P7": 2.1, "F6–P7": 1.58, "P7–F8": 1.58, "P7–F9": 1.58, "Ni1–P11": 2.1, "F10–P11": 1.58, "P11–F12": 1.58, "P11–F13": 1.58, "Ni1–P15": 2.09, "F14–P15": 1.58, "P15–F16": 1.58, "P15–F17": 1.58}, "bader_charge_e": -0.11, "bader_charges_e": {"Ni1": -0.01, "F2": -0.79, "P3": 2.36, "F4": -0.8, "F5": -0.81, "F6": -0.79, "P7": 2.37, "F8": -0.81, "F9": -0.81, "F10": -0.79, "P11": 2.39, "F12": -0.79, "F13": -0.79, "F14": -0.8, "P15": 2.36, "F16": -0.79, "F17": -0.81}, "work_function_eV": {"the_layer_alone": 4.51, "with_it": 4.41}, "wavenumbers_cm-1": "10 14 16 20 21 24 26 32 33 36 49 50 60 61 63 153 153 156 190 201 204 205 205 206 314 315 317 335 337 341 353 354 359 361 362 480 482 486 498 791 794 805 811 816 817 829 835 840 842 846 897", "to_the_nearest_spectators_Å": ["F14–H(l) 2.60", "F14–H(l) 2.66", "F4–H(l) 2.71"], "structure_Å": "Ni1 0.00 0.00 4.93; F2 3.14 -0.29 5.21; P3 1.95 -0.12 4.18; F4 2.56 1.07 3.34; F5 2.35 -1.31 3.21; F6 -1.59 2.73 5.22; P7 -1.01 1.68 4.18; F8 -0.25 2.70 3.25; F9 -2.31 1.49 3.32; F10 -1.22 0.31 7.85; P11 0.11 0.19 7.02; F12 0.80 -0.95 7.86; F13 0.88 1.42 7.64; F14 -2.59 -1.63 4.07; P15 -1.07 -1.74 4.49; F16 -1.24 -2.84 5.61; F17 -0.59 -2.71 3.33; H(l) -3.09 -2.61 1.72; H(l) -4.12 -0.51 2.22; H(l) 4.67 0.05 1.97"}, "run_times": ["a search for a fragment's layers with the learned potential PET-MAD (208 atoms): 7,229 s on 16 vCPUs (AMD EPYC).", "anneals by molecular dynamics, and relaxations with a learned potential, and not DFT (128 atoms): 159 s on one shared H100.", "relaxations with a learned potential, and not DFT, 2 runs (128 to 145 atoms): 1 to 3 s each on one shared H100.", "rev-vdW-DF2 relaxation of a slab in our DFT code, 9 runs (128 to 145 atoms): 137 to 1,007 s each on 16 vCPUs (AMD EPYC, Intel Xeon).", "rev-vdW-DF2 single point on a slab in our DFT code, with a search for lower electronic states, 3 runs (128 atoms): 50 to 479 s each on 16 vCPUs (AMD EPYC).", "a search for a fragment's poses with the learned potential PET-MAD (129 atoms): 762 s on 16 vCPUs (AMD EPYC).", "a search for a fragment's poses among spectators with the learned potential PET-MAD (145 atoms): 829 s on 16 vCPUs (AMD EPYC).", "r²SCAN+rVV10 single point on a slab in our DFT code, with a search for lower electronic states, 2 runs (128 to 145 atoms): 431 to 806 s each on 16 vCPUs (AMD EPYC, Intel Xeon).", "optB88-vdW single point on a slab in our DFT code, with a search for lower electronic states, 2 runs (128 to 145 atoms): 102 to 662 s each on 16 vCPUs (AMD EPYC, Intel Xeon).", "RPBE single point on a slab in our DFT code, with a search for lower electronic states, 2 runs (128 to 145 atoms): 91 to 132 s each on 16 vCPUs (AMD EPYC, Intel Xeon).", "a run of our DFT code that needed more memory (145 atoms): 569 s on 16 vCPUs (AMD EPYC).", "rev-vdW-DF2 single point on a slab in our DFT code, with a search for lower electronic states (145 atoms): 267 s on 32 vCPUs (AMD EPYC).", "rev-vdW-DF2 force constants of an adsorbate by finite differences in our DFT code, 3 runs (145 atoms): 1,483 to 2,988 s each on 16 vCPUs (Intel Xeon)."]}